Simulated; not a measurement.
{"material": "amorphous Zn₅₀Al₃₄Ga₁₆ oxide", "family": "amorphous oxide semiconductors", "design": {"base": "Zn", "second": "Ga", "second_percent": 16, "third": "Al", "third_percent": 34, "fourth": null, "fourth_percent": 0}, "nominal_atomic_percent": {"Al": 15.11, "Ga": 7.11, "O": 55.56, "Zn": 22.22}, "method": "One cell of this glass, which learned potentials quenched from the melt and DFT then relaxed. One cell's values scatter about the glass's. Springs kept the hot anions from pairing. So fast a quench leaves more disorder than a real glass has, and the composition may really crystallise or unmix. VASP then calculated the cells in r²SCAN+rVV10 at one k-point, without spin. A cell counts as relaxed if no force is over 0.15 eV/Å. A learned potential proposes how the ions follow a strain or a field, and directions in which it slides are pinned. That can leave one cell's modulus a fifth too high. The moduli are Voigt's averages, an upper bound. Neighbours are counted within 1.32 times the cation's usual distance to its three nearest anions, and their means are over the cations. The mean bond length averages each kind of bond's median. The formation energy is from the elements' crystals and molecules, whose runs had their own cutoff and k-meshes, with no correction. The electrons' responses are plain r²SCAN's. The spectrum is of independent electrons on a finer mesh, with the empty bands raised by HSE06's shift. Tauc's line is fitted where α is 30,000 to 200,000 per cm, and no gap is given where it ends well below the cells' lowest transitions. The index is at 633 nm, from ε∞ in a finite field, with that spectrum's dispersion.", "check_against_measurements": {"summary": "Against measurements on dense films and bulk glasses of oxides and oxynitrides, this method's mean error, and its root-mean-square error in a change, were: density 1% low and 5% (45 cases); Young's modulus 18% low and 21% (29 cases); index 1% high and 3% (34 cases); dielectric constant κ 3% low and 37% (76 cases); Tauc gap 13% low and 23% (31 cases, and 1 with no value). Over amorphous materials of all sorts, they were 1% high and 2% for 50 bond lengths, and 1% high and 13% for 53 coordination numbers. No formation energy or thermal conductivity was compared.", "properties": {"density": {"bar": "met", "least_change_taken_as_resolved": "12%"}, "Young's modulus": {"bar": "missed, with an error in a change of 21% (23% among films), against a bar of 11% and 64% for predicting no change", "least_change_taken_as_resolved": "26%"}, "refractive index": {"bar": "missed, with an error in a change of 4.1% among films, against a bar of 3.5% and 19% for predicting no change", "least_change_taken_as_resolved": "7%"}, "dielectric constant κ": {"bar": "missed, with an error in a change of 37% (45% among films), against a bar of 15% and 90% for predicting no change", "least_change_taken_as_resolved": "57%"}, "mean bond length": {"bar": "missed, with an error in a change of 2.7% among films, against a bar of 2% and 22% for predicting no change", "least_change_taken_as_resolved": "4%"}, "mean coordination number": {"bar": "missed, with an error in a change of 13% (15% among films), against a bar of 10% and 69% for predicting no change", "least_change_taken_as_resolved": "17%"}}}, "atoms_in_the_cell": {"Al": 15, "Ga": 7, "O": 55, "Zn": 22}, "density_g_per_cm3": 4.815, "youngs_modulus_gpa": 123.786, "mean_coordination": 4.636, "mean_bond_length_angstrom": 1.93, "formation_energy_ev_per_atom": -2.27, "static_dielectric_constant": 11.958, "refractive_index": 1.869, "bulk_modulus_gpa": 107.718, "shear_modulus_gpa": 47.302, "electronic_dielectric_constant": 3.399, "hse06_gap_between_levels_at_gamma_ev": 3.501, "failures": [], "structure_from_the_learned_potential": {"cubic_cell_side_angstrom": 10.389, "positions_angstrom": {"Al": [[5.716, 1.291, 7.477], [2.873, 7.661, 10.366], [8.188, 3.279, 6.678], [7.012, 7.049, 4.616], [10.025, 0.766, 5.842], [9.514, 7.157, 2.294], [5.716, 8.961, 6.152], [4.479, 1.02, 4.808], [4.895, 6.761, 7.675], [6.146, 0.048, 0.953], [6.142, 3.401, 4.472], [2.29, 5.393, 1.77], [3.821, 9.748, 8.728], [1.619, 8.001, 3.09], [3.525, 0.097, 1.568]], "Ga": [[8.144, 9.683, 8.253], [5.056, 7.584, 2.115], [3.838, 3.897, 6.771], [1.534, 3.851, 4.472], [7.808, 7.597, 0.071], [9.49, 1.892, 2.937], [8.946, 10.274, 0.696]], "O": [[4.558, 8.573, 7.63], [3.582, 1.443, 3.339], [3.553, 9.285, 0.022], [6.167, 5.769, 8.433], [4.82, 0.775, 8.871], [2.522, 7.44, 4.469], [4.759, 4.114, 5.218], [8.588, 3.398, 2.573], [9.158, 0.667, 4.279], [3.642, 5.845, 6.722], [1.181, 7.829, 6.794], [5.474, 6.736, 3.665], [6.009, 7.183, 6.201], [6.669, 10.197, 7.108], [7.234, 9.889, 10.058], [5.002, 1.37, 1.078], [1.095, 4.408, 0.802], [8.718, 4.553, 7.779], [1.224, 7.598, 9.789], [5.132, 9.434, 2.035], [6.886, 2.559, 7.616], [7.586, 3.986, 5.221], [4.262, 1.724, 6.459], [3.755, 6.654, 9.214], [5.907, 3.851, 2.808], [1.365, 0.389, 5.555], [0.899, 6.647, 2.128], [1.362, 2.385, 8.591], [9.755, 10.187, 9.358], [3.296, 7.004, 1.596], [2.201, 9.588, 2.511], [2.193, 10.129, 8.169], [4.022, 3.677, 8.618], [6.606, 3.999, 0.277], [10.11, 1.162, 1.339], [8.914, 6.173, 0.716], [2.751, 4.666, 3.353], [2.475, 1.325, 0.624], [9.382, 9.802, 6.775], [6.212, 6.929, 0.806], [7.507, 0.74, 1.916], [8.258, 7.855, 8.685], [8.1, 6.363, 3.193], [7.027, 8.904, 4.669], [0.988, 5.152, 8.515], [8.563, 6.888, 5.685], [6.12, 1.608, 4.543], [10.273, 8.14, 3.769], [8.814, 8.581, 1.403], [9.647, 2.341, 6.462], [2.111, 3.365, 6.151], [3.623, 4.344, 0.863], [0.888, 2.448, 3.384], [4.35, 9.717, 5.258], [0.164, 4.958, 4.91]], "Zn": [[8.911, 4.707, 3.994], [7.243, 0.206, 3.814], [7.224, 4.104, 8.937], [9.004, 8.765, 5.16], [4.081, 2.236, 9.977], [0.296, 6.782, 5.423], [7.163, 5.286, 1.715], [3.922, 6.002, 4.669], [1.169, 2.586, 1.327], [7.868, 6.369, 7.42], [6.915, 2.646, 1.619], [2.285, 1.456, 7.063], [4.969, 5.174, 10.034], [4.085, 3.245, 2.459], [2.219, 3.967, 9.513], [1.765, 0.685, 3.684], [2.552, 8.917, 5.818], [0.365, 3.696, 7.435], [0.114, 5.886, 10.089], [2.137, 6.48, 7.829], [0.557, 8.828, 8.357], [1.104, 0.8, 9.627]]}}, "structure_relaxed_by_dft": {"cubic_cell_side_angstrom": 10.346, "positions_angstrom": {"Al": [[5.697, 1.283, 7.428], [2.84, 7.667, 0.006], [8.17, 3.259, 6.636], [6.99, 6.997, 4.6], [9.997, 0.754, 5.813], [9.456, 7.128, 2.272], [5.692, 8.91, 6.094], [4.457, 1.0, 4.757], [4.896, 6.748, 7.657], [6.109, 10.341, 0.924], [6.123, 3.389, 4.431], [2.242, 5.367, 1.771], [3.814, 9.711, 8.704], [1.623, 7.945, 3.043], [3.527, 0.13, 1.61]], "Ga": [[8.098, 9.631, 8.194], [5.011, 7.546, 2.133], [3.841, 3.885, 6.764], [1.528, 3.826, 4.484], [7.723, 7.598, 0.041], [9.446, 1.892, 2.927], [8.93, 10.224, 0.709]], "O": [[4.542, 8.549, 7.589], [3.557, 1.407, 3.285], [3.58, 9.264, 0.049], [6.184, 5.803, 8.44], [4.823, 0.773, 8.833], [2.479, 7.381, 4.456], [4.736, 4.072, 5.188], [8.518, 3.383, 2.562], [9.119, 0.643, 4.256], [3.648, 5.829, 6.709], [1.172, 7.821, 6.774], [5.447, 6.683, 3.671], [5.999, 7.145, 6.183], [6.64, 10.149, 7.047], [7.134, 9.683, 9.995], [5.028, 1.367, 1.072], [1.055, 4.389, 0.801], [8.705, 4.514, 7.754], [1.185, 7.626, 9.797], [5.12, 9.402, 2.075], [6.865, 2.546, 7.57], [7.551, 3.986, 5.197], [4.249, 1.684, 6.413], [3.726, 6.663, 9.196], [5.863, 3.85, 2.779], [1.377, 0.384, 5.535], [0.855, 6.585, 2.123], [1.374, 2.4, 8.594], [9.667, 10.213, 9.315], [3.228, 7.002, 1.633], [2.191, 9.536, 2.487], [2.179, 10.091, 8.168], [4.045, 3.674, 8.602], [6.562, 3.958, 0.262], [10.121, 1.132, 1.361], [8.834, 6.153, 0.696], [2.728, 4.646, 3.348], [2.495, 1.333, 0.634], [9.36, 9.752, 6.742], [6.14, 6.876, 0.803], [7.5, 0.712, 1.84], [8.338, 7.81, 8.629], [8.058, 6.339, 3.174], [6.996, 8.85, 4.633], [0.998, 5.167, 8.483], [8.547, 6.847, 5.642], [6.097, 1.595, 4.479], [10.237, 8.119, 3.729], [8.757, 8.544, 1.411], [9.629, 2.33, 6.417], [2.111, 3.35, 6.161], [3.584, 4.363, 0.86], [0.88, 2.445, 3.382], [4.331, 9.652, 5.191], [0.161, 4.928, 4.928]], "Zn": [[8.888, 4.708, 3.972], [7.206, 0.174, 3.755], [7.179, 4.09, 8.886], [8.98, 8.723, 5.116], [4.087, 2.234, 9.936], [0.351, 6.767, 5.371], [7.155, 5.241, 1.692], [3.904, 5.958, 4.666], [1.171, 2.582, 1.316], [7.903, 6.336, 7.39], [6.818, 2.599, 1.597], [2.281, 1.455, 7.057], [4.971, 5.214, 10.045], [4.036, 3.26, 2.467], [2.236, 3.996, 9.483], [1.71, 0.659, 3.646], [2.541, 8.883, 5.786], [0.364, 3.696, 7.426], [0.074, 5.874, 10.031], [2.141, 6.496, 7.797], [0.493, 8.789, 8.325], [1.107, 0.801, 9.61]]}}, "run_times": ["melt and quench on the learned potential PET-MAD-S 1.6 (with VASP's single points, to correct its pressure), 6 runs (99 atoms): 2,118 to 3,341 s each on 16 vCPUs (AMD EPYC, Intel Xeon).", "r²SCAN+rVV10 relaxation in VASP, 6 runs (99 atoms): 461 to 2,356 s each on 16 vCPUs (AMD EPYC, Intel Xeon).", "r²SCAN response to a field in VASP, 4 runs (99 atoms): 1,636 to 2,398 s each on 16 vCPUs (AMD EPYC).", "r²SCAN+rVV10 force constants in VASP, 4 runs (99 atoms): 1,288 to 1,341 s each on 16 vCPUs (AMD EPYC, Intel Xeon).", "r²SCAN+rVV10 elastic constants in VASP, with no result: 1,596 s on 16 vCPUs (Intel Xeon).", "HSE06 levels in VASP, 4 runs (99 atoms): 215 to 334 s each on 16 vCPUs (AMD EPYC, Intel Xeon).", "r²SCAN optical spectrum in VASP, 4 runs (99 atoms): 1,592 to 1,666 s each on 16 vCPUs (AMD EPYC).", "r²SCAN+rVV10 elastic constants in VASP, 5 runs (99 atoms): 1,778 to 2,843 s each on 16 vCPUs (AMD EPYC, Intel Xeon)."]}